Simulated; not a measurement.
{"material": "amorphous Hf₀.₉La₀.₁O₁.₉₅ on 4H-SiC", "family": "amorphous insulators on GaN and silicon carbide", "design": {"channel": "4H-SiC", "host": "Hf", "guest": "La", "share": 0.1, "nitrogen": 0}, "what": "one cell of amorphous Hf₀.₉La₀.₁O₁.₉₅", "formula": "Hf32La4O70", "method": "Quenched from the melt with the learned potential PET-MAD, which also gave the vibrations, and relaxed with its cell in r²SCAN (our DFT code). The gap with vibrations is from one snapshot, so its difference from the gap at rest is noisy. A gap is at Γ. It passes over one filled level for every 20 anions, and up to as many empty ones that are spread over fewer than ten atoms. The optical permittivity is from r²SCAN in VASP.", "check_against_measurements": {"summary": "Barriers for holes were compared with 18 photoemission values from three groups, mostly of simple oxides on GaN. A change of insulator within one group's values was 0.63 eV off, against 1.03 eV for predicting no change, but among the metal oxides alone it was hardly better than predicting no change. Barriers for electrons failed the same check (1.6 eV off, no better than no change), and oxynitrides, the interface's own dipole and the other properties are unchecked.", "properties": {"barrier for holes": {"bar": "missed, with an error in a change of 0.63 eV, where 0.5 was allowed and predicting no change gives 1.03", "least_change_taken_as_resolved": "0.65 eV"}}, "failed": {"barrier for electrons": "an error in a change of 1.63 eV, against a bar of 0.50 and 1.60 for predicting no change"}}, "known_limit": "Against 12 measured cases on GaN and SiC, ten of this method's conduction edges were within about 0.8 eV, as often high as low. MgO's was about 3 eV too low, and that of an oxide of Al and Ti 1.5 eV too high. So a change in the barrier for electrons between insulators was no better than predicting none.", "caveats": ["By our own rule, a cell is partly crystallised if its cations' strongest Bragg peak is over half a perfect crystal's. Glassy ones have 0.15 to 0.4 of it, and some lie between.", "The hybrid's gaps of these glasses can miss those of real films by about 2 eV either way. Silica's is 9.9 eV against a measured 8.9 (Afanas'ev and Stesmans, 2000), and MgO's barriers on GaN are 2.3 eV for holes and 0.1 for electrons, against a measured 1.2 and 2.8 (Supardan and colleagues, 2019)."], "quench_ps": 13.8, "partly_crystallised": false, "density_g_cm3": 7.922, "optical_permittivity_zz": 3.852, "gap_ev": {"r2scan": 4.652, "hse06": 5.762, "dielectric_dependent_pbe0": 6.611, "dielectric_dependent_pbe0_with_vibrations": 6.112}, "cations": {"Hf": {"anions_around": 6.188, "median_bond_angstrom": 2.092}, "La": {"anions_around": 6.75, "median_bond_angstrom": 2.498}}, "largest_force_left_ev_angstrom": 0.047, "structure_from_learned_potential": {"lattice_angstrom": [[11.563, 0.0, 0.0], [0.0, 11.563, 0.0], [0.0, 0.0, 11.563]], "sites_fractional": [["O", 0.6921, 0.4822, 0.4386], ["O", 0.9148, 0.1077, 0.6218], ["O", 0.5698, 0.2668, 0.278], ["O", 0.7266, 0.2377, 0.0949], ["O", 0.738, 0.4647, 0.6668], ["O", 0.2691, 0.6395, 0.7691], ["Hf", 0.8448, 0.5014, 0.8141], ["Hf", 0.9708, 0.5357, 0.0593], ["Hf", 0.7254, 0.5622, 0.2743], ["Hf", 0.0794, 0.0796, 0.9779], ["Hf", 0.0575, 0.8657, 0.4553], ["Hf", 0.3305, 0.4862, 0.791], ["Hf", 0.9143, 0.2793, 0.5915], ["O", 0.0362, 0.4877, 0.8945], ["O", 0.8876, 0.9182, 0.8216], ["O", 0.886, 0.2489, 0.4148], ["Hf", 0.8236, 0.0759, 0.4649], ["O", 0.8436, 0.405, 0.9755], ["O", 0.2487, 0.331, 0.8312], ["Hf", 0.8934, 0.2525, 0.0554], ["O", 0.4518, 0.4414, 0.6711], ["O", 0.723, 0.9859, 0.1374], ["La", 0.6293, 0.3903, 0.9972], ["Hf", 0.4116, 0.4622, 0.4918], ["O", 0.1111, 0.3397, 0.3534], ["O", 0.3977, 0.0767, 0.4801], ["O", 0.3495, 0.6047, 0.1755], ["O", 0.0706, 0.6812, 0.042], ["O", 0.5339, 0.3223, 0.4851], ["La", 0.1676, 0.7168, 0.2202], ["La", 0.9125, 0.9462, 0.1944], ["Hf", 0.7498, 0.8661, 0.6852], ["O", 0.0628, 0.9167, 0.0365], ["Hf", 0.3279, 0.2672, 0.9785], ["O", 0.3983, 0.4526, 0.9494], ["O", 0.7026, 0.9801, 0.544], ["O", 0.0902, 0.2619, 0.6357], ["O", 0.0077, 0.7988, 0.2987], ["Hf", 0.0761, 0.3489, 0.8046], ["O", 0.7185, 0.1206, 0.3337], ["O", 0.1353, 0.9765, 0.5824], ["O", 0.4293, 0.997, 0.7168], ["O", 0.1554, 0.4708, 0.6867], ["Hf", 0.1511, 0.2426, 0.206], ["O", 0.8842, 0.0835, 0.9821], ["O", 0.7366, 0.254, 0.5613], ["O", 0.8081, 0.5977, 0.1222], ["Hf", 0.3625, 0.9573, 0.3356], ["O", 0.0721, 0.7978, 0.7793], ["O", 0.9116, 0.8758, 0.591], ["Hf", 0.8256, 0.5625, 0.5423], ["O", 0.3837, 0.8329, 0.2172], ["O", 0.3064, 0.2937, 0.5209], ["Hf", 0.4195, 0.219, 0.3685], ["O", 0.8895, 0.644, 0.9157], ["O", 0.5743, 0.7379, 0.0525], ["O", 0.032, 0.2479, 0.9389], ["O", 0.9942, 0.3627, 0.1499], ["O", 0.628, 0.7105, 0.312], ["O", 0.1028, 0.7185, 0.5359], ["Hf", 0.0089, 0.9726, 0.7007], ["O", 0.119, 0.0618, 0.8109], ["O", 0.9483, 0.9969, 0.3883], ["O", 0.6875, 0.5499, 0.8849], ["O", 0.9324, 0.594, 0.686], ["O", 0.3818, 0.3934, 0.325], ["Hf", 0.5263, 0.996, 0.5773], ["Hf", 0.3999, 0.4414, 0.1626], ["Hf", 0.7505, 0.9729, 0.9464], ["Hf", 0.9896, 0.7935, 0.9331], ["O", 0.2199, 0.1488, 0.0535], ["O", 0.0144, 0.1395, 0.1539], ["Hf", 0.6056, 0.3312, 0.655], ["La", 0.2724, 0.1179, 0.6653], ["O", 0.5664, 0.5199, 0.1786], ["Hf", 0.1594, 0.3857, 0.5199], ["O", 0.8724, 0.5858, 0.3718], ["Hf", 0.1112, 0.6515, 0.6882], ["O", 0.4679, 0.2854, 0.0803], ["O", 0.0442, 0.5526, 0.2242], ["O", 0.2466, 0.3626, 0.1195], ["Hf", 0.7223, 0.6954, 0.9763], ["O", 0.4708, 0.0728, 0.2569], ["O", 0.546, 0.1646, 0.6467], ["Hf", 0.5832, 0.7424, 0.4876], ["O", 0.7427, 0.7121, 0.5614], ["O", 0.7935, 0.3964, 0.2614], ["O", 0.6838, 0.0111, 0.7778], ["O", 0.9712, 0.4358, 0.5095], ["O", 0.2535, 0.5222, 0.4867], ["O", 0.3792, 0.1542, 0.8632], ["O", 0.8379, 0.8317, 0.0278], ["Hf", 0.5396, 0.1103, 0.8198], ["O", 0.7027, 0.8039, 0.8472], ["O", 0.6035, 0.2825, 0.8238], ["O", 0.2676, 0.1583, 0.2995], ["Hf", 0.9619, 0.432, 0.3198], ["Hf", 0.4939, 0.7044, 0.1916], ["Hf", 0.6178, 0.1187, 0.1674], ["O", 0.5989, 0.0713, 0.9823], ["O", 0.5768, 0.8322, 0.6375], ["O", 0.4842, 0.8793, 0.437], ["O", 0.4783, 0.6162, 0.4832], ["O", 0.9059, 0.3444, 0.7524], ["O", 0.2066, 0.8919, 0.3642], ["Hf", 0.7003, 0.3035, 0.3853]]}, "structure_after_r2scan": {"lattice_angstrom": [[11.562, -0.05, -0.181], [-0.05, 11.748, 0.107], [-0.181, 0.107, 11.404]], "sites_fractional": [["O", 0.6896, 0.4785, 0.4365], ["O", 0.9187, 0.1037, 0.6301], ["O", 0.5767, 0.2584, 0.2809], ["O", 0.7306, 0.2327, 0.0976], ["O", 0.728, 0.4734, 0.6706], ["O", 0.2686, 0.64, 0.7766], ["Hf", 0.8389, 0.5024, 0.8137], ["Hf", 0.9702, 0.5374, 0.0586], ["Hf", 0.7193, 0.558, 0.2754], ["Hf", 0.0757, 0.0792, 0.9758], ["Hf", 0.0678, 0.867, 0.4512], ["Hf", 0.3362, 0.4913, 0.7947], ["Hf", 0.9171, 0.2716, 0.5961], ["O", 0.036, 0.4923, 0.897], ["O", 0.8856, 0.9163, 0.8193], ["O", 0.8835, 0.2308, 0.425], ["Hf", 0.8363, 0.0596, 0.4703], ["O", 0.8416, 0.4021, 0.9699], ["O", 0.2496, 0.3446, 0.8446], ["Hf", 0.8934, 0.2517, 0.0504], ["O", 0.4488, 0.4427, 0.6699], ["O", 0.7239, 0.9785, 0.1398], ["La", 0.6287, 0.3904, 0.0039], ["Hf", 0.4104, 0.4609, 0.4853], ["O", 0.1062, 0.3382, 0.3534], ["O", 0.4028, 0.0773, 0.4747], ["O", 0.3456, 0.6089, 0.1719], ["O", 0.0709, 0.6817, 0.0406], ["O", 0.5318, 0.3222, 0.4852], ["La", 0.172, 0.7224, 0.2168], ["La", 0.9162, 0.9495, 0.1921], ["Hf", 0.7481, 0.865, 0.6849], ["O", 0.0619, 0.9171, 0.0369], ["Hf", 0.3264, 0.2573, 0.9814], ["O", 0.4089, 0.4662, 0.9557], ["O", 0.7023, 0.9824, 0.5493], ["O", 0.0946, 0.264, 0.6447], ["O", 0.0131, 0.7992, 0.2968], ["Hf", 0.0772, 0.3583, 0.8073], ["O", 0.7221, 0.1103, 0.3385], ["O", 0.1379, 0.9762, 0.5834], ["O", 0.4297, 0.999, 0.7173], ["O", 0.1564, 0.4749, 0.6847], ["Hf", 0.1483, 0.2489, 0.2058], ["O", 0.8815, 0.0801, 0.9815], ["O", 0.7396, 0.2707, 0.5726], ["O", 0.806, 0.5888, 0.1218], ["Hf", 0.3694, 0.9581, 0.3295], ["O", 0.0679, 0.7967, 0.7806], ["O", 0.907, 0.8859, 0.5802], ["Hf", 0.8219, 0.561, 0.5424], ["O", 0.3866, 0.832, 0.2155], ["O", 0.3039, 0.2936, 0.5211], ["Hf", 0.423, 0.2211, 0.3629], ["O", 0.886, 0.645, 0.9141], ["O", 0.5754, 0.7406, 0.0517], ["O", 0.0297, 0.2457, 0.933], ["O", 0.9891, 0.3666, 0.1481], ["O", 0.6256, 0.7055, 0.3134], ["O", 0.1067, 0.7219, 0.5412], ["Hf", 0.0137, 0.9629, 0.7022], ["O", 0.1195, 0.0575, 0.8118], ["O", 0.9619, 0.9976, 0.3839], ["O", 0.683, 0.5501, 0.8881], ["O", 0.9324, 0.5928, 0.6846], ["O", 0.3861, 0.3925, 0.3166], ["Hf", 0.5279, 0.996, 0.5799], ["Hf", 0.3925, 0.4494, 0.1495], ["Hf", 0.7464, 0.969, 0.9476], ["Hf", 0.9847, 0.7939, 0.9354], ["O", 0.2183, 0.1447, 0.0539], ["O", 0.0144, 0.1444, 0.1519], ["Hf", 0.602, 0.333, 0.6573], ["La", 0.2714, 0.1189, 0.6595], ["O", 0.5626, 0.5211, 0.1759], ["Hf", 0.159, 0.3846, 0.5213], ["O", 0.8695, 0.5873, 0.3717], ["Hf", 0.1101, 0.6508, 0.6938], ["O", 0.4641, 0.2887, 0.0833], ["O", 0.0467, 0.5556, 0.2252], ["O", 0.2416, 0.3622, 0.1098], ["Hf", 0.7195, 0.6921, 0.9771], ["O", 0.4679, 0.0747, 0.2462], ["O", 0.5515, 0.1642, 0.6462], ["Hf", 0.5796, 0.7412, 0.4881], ["O", 0.7414, 0.7108, 0.5613], ["O", 0.7944, 0.394, 0.2686], ["O", 0.6775, 0.0076, 0.7798], ["O", 0.9671, 0.4292, 0.507], ["O", 0.2519, 0.517, 0.4767], ["O", 0.377, 0.1609, 0.8544], ["O", 0.8372, 0.8281, 0.0304], ["Hf", 0.5384, 0.112, 0.8203], ["O", 0.701, 0.8029, 0.8476], ["O", 0.6014, 0.2828, 0.8284], ["O", 0.2671, 0.1655, 0.2965], ["Hf", 0.9624, 0.439, 0.3187], ["Hf", 0.4928, 0.7049, 0.1882], ["Hf", 0.6247, 0.1125, 0.1728], ["O", 0.5989, 0.07, 0.9848], ["O", 0.5758, 0.8309, 0.6379], ["O", 0.4894, 0.882, 0.4342], ["O", 0.4741, 0.6161, 0.4809], ["O", 0.9078, 0.3545, 0.7477], ["O", 0.2137, 0.8929, 0.3618], ["Hf", 0.7067, 0.2965, 0.3908]]}, "run_times": ["r²SCAN and HSE06 on the channel's crystal in our DFT code (8 atoms): 8 s on 16 vCPUs (Intel Xeon).", "melt, quench and vibrations of the glass with PET-MAD, 6 runs (106 atoms): 1,339 to 1,938 s each on 4 vCPUs (AMD EPYC).", "r²SCAN relaxation of the glass in our DFT code, 6 runs (106 atoms): 173 to 441 s each on 16 vCPUs (AMD EPYC, Intel Xeon).", "levels of the glass in our DFT code, once with HSE06 and twice with dielectric-dependent PBE0, 6 runs (106 atoms): 516 to 2,639 s each on 16 vCPUs (AMD EPYC, Intel Xeon).", "melt and quench of the insulator on the channel with PET-MAD, 10 runs (286 atoms): 1,060 to 1,628 s each on 16 vCPUs (AMD EPYC, Intel Xeon).", "r²SCAN relaxation of the stack in our DFT code, 10 runs (382 atoms): 290 to 804 s each on 16 vCPUs (AMD EPYC, Intel Xeon)."]}